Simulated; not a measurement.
{"formula": "La5SbSe4", "space_group": "I4/mmm", "property": "electric field gradients and quadrupole couplings", "method": {"name": "r²SCAN+rVV10", "program": "dft", "known_error": "In our tests on 74 crystals, 83 quadrupole couplings of various elements lay typically 10% from the measured ones, and within 25% four times in five, though small ones can be far off."}, "notes": ["The gradients are for atoms at rest. Vzz is the tensor's principal value of largest size. A coupling is the size of eQVzz/h, for the isotope's tabulated quadrupole moment Q (Stone, IAEA, INDC(NDS)-0833, 2021). A site's number counts its element's sites in the structure's order.", "Spin–orbit coupling is left out, which can move the gradients at and beside Sb. In our tests it moved some heavy elements' by next to nothing, and Bi's in Bi₂Se₃ by over half."], "values": {"sites": {"La1": {"Vzz_1e21_V_per_m2": 11.8, "asymmetry": 0.0, "isotope": "139La", "quadrupole_coupling_size_MHz": 58.9, "highest_NQR_line_MHz": 12.6}, "La2": {"Vzz_1e21_V_per_m2": -2.98, "asymmetry": 0.0, "isotope": "139La", "quadrupole_coupling_size_MHz": 14.9, "highest_NQR_line_MHz": 3.18}, "La3": {"Vzz_1e21_V_per_m2": -4.57, "asymmetry": 0.0, "isotope": "139La", "quadrupole_coupling_size_MHz": 22.8, "highest_NQR_line_MHz": 4.88}, "Sb": {"Vzz_1e21_V_per_m2": 3.06, "asymmetry": 0.0, "Vzz_axis": "along c (towards a neighbouring La)", "isotope": "121Sb", "quadrupole_coupling_size_MHz": 40.1, "highest_NQR_line_MHz": 12.0}, "Se1": {"Vzz_1e21_V_per_m2": -0.61, "asymmetry": 0.0}, "Se2": {"Vzz_1e21_V_per_m2": -2.11, "asymmetry": 0.0}}}, "structure": {"cell": {"a": 4.375, "c": 30.834}, "sites": [["La", "2a", 0, 0, 0], ["La", "4e", 0, 0, 0.201], ["La", "4e", 0, 0, 0.3967], ["Sb", "2b", 0, 0, 0.5], ["Se", "4e", 0, 0, 0.1014], ["Se", "4e", 0, 0, 0.2989]], "relaxed_in": "r²SCAN+rVV10", "starting_structure": "a guess, made by putting other elements into a known structure and scaling its cell"}, "ground_state": {"method": "r²SCAN+rVV10", "program": "dft", "energy_above_hull_meV_per_atom": 21, "magnetic_order": "none"}, "notes_on_the_results": {"notes": ["By Löwdin's projections, Sb's p orbital along the axis of Vzz holds 1.28 electrons, and the two across it 1.27 each on average. These counts move charge from anions to cations, so they compare only between sites with like neighbours, and to about 0.03 electron. In our tests an imbalance of under 0.2 electron followed the gradient poorly.", "At La1, La2, La3, Se1 and Se2, a coarser mesh of k-points may change the gradient by up to a quarter, or by 0.04 × 10²¹ V/m² where it is small.", "The remaining notes are on the crystal's structure and ground state.", "Another structure of this formula, one from Alexandria in space group Immm, lies 9 meV per atom below the crystal."]}, "run_times": {"this_property": ["r²SCAN+rVV10 single point with electric field gradients, 2 runs (10 atoms): 12 s (675 k-points) and 20 s (1,600 k-points) on 16 vCPUs (AMD EPYC).", "r²SCAN+rVV10 single point (10 atoms, 288 k-points): 31 s on 4 vCPUs (AMD EPYC).", "Together these used 11 vCPU-minutes."]}}